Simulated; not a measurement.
{"material": "amorphous SiO₂/largely crystalline HfO₂ with an oxide layer of 75% In and 25% Ge", "family": "dipole layers between amorphous silica and largely crystalline hafnia", "design": {"dopant": "Ge", "codopant": "In", "share": 75}, "added_cations_1e14_per_cm2": {"Ge": 1.81, "In": 5.44}, "method": "Learned potentials made this structure. NEP89 quenched the two films, and PET-MAD relaxed them, and then, with every mass set to 25 u, melted the middle of the stack at 5000 K, held it at 3200 K for 4.5 ps, cooled it to 1400 K in 9 ps and then to 100 K, and relaxed it. r²SCAN at 500 eV (PAW, Γ point, dipole correction) then relaxed it for up to 12 steps, towards 0.12 eV/Å. Atoms tagged 0 stayed where the potentials put them, and those tagged 2 moved as one body. The undoped stacks' and crystalline oxides' values were calculated beforehand in the DFT code, with the same PAW files. A threshold shift is the vacuum step of a blank, which is the same stack with a layer of HfO₂, less this stack's.", "check_against_measurements": "This method missed its check: for six elements, differences between mean shifts were 0.32 V off, where 0.25 was allowed and predicting no change gives 0.44. That supports a large change's direction, and not its size. The other quantities are unchecked. No measured shift was compared for Ge. No measured shift was compared for In.", "limits": "There is no silicon channel, gate metal or fixed charge, and the layer was put at the interface by hand. The potentials have no explicit long-range electrostatics. PET-MAD's energies favour large dipoles more than r²SCAN's do, so it probably exaggerates differences between layers. The slab's free faces can set its gap. The melt's height is fixed by an assumed volume for each oxide, which the added thickness mostly repeats.", "note": "This is one small glass. Its step scatters from glass to glass by 0.6 to 1.2 V, depending on the layer, so only the mean of many is a prediction. A state's shares are as the DFT code divides it among the atoms, and another division would give other shares.", "zero_of_the_shifts": "The blank only adds HfO₂ to HfO₂, which should shift nothing, yet its vacuum step lies 0.26 ± 0.05 V from that of the stack with no layer, for an unknown cause. So the zero of these shifts is unsure by about that much, and those from the blank were mostly more negative than the measured ones. This layer's mean shift is negative from the blank and positive from the stack with no layer, so the calculation doesn't show which way it moves a threshold.", "threshold_shift_of_all_cells_V": {"mean": -0.143, "standard_error": 0.076, "cells": 127, "mean_from_the_stack_with_no_layer": 0.118}, "r2SCAN": {"vacuum_step_hafnia_less_silica_eV": -2.125, "slab_gap_eV": 2.966, "highest_filled_state_shares": {"O": 0.95, "Si": 0.04, "Hf": 0.0, "In": 0.01, "Ge": 0.0}, "lowest_empty_state_shares": {"O": 0.54, "Si": 0.03, "Hf": 0.11, "In": 0.29, "Ge": 0.02}, "threshold_shift_V": 0.5, "largest_force_left_eV_per_angstrom": 0.435, "dopants": {"Ge": {"effective_coordination_number": 3.94, "oxygen_bond_angstrom": 1.748, "share_of_its_oxygens_on_Si": 0.14, "share_of_its_oxygens_on_Hf": 0.71}, "In": {"effective_coordination_number": 4.66, "oxygen_bond_angstrom": 2.106, "share_of_its_oxygens_on_Si": 0.43, "share_of_its_oxygens_on_Hf": 0.64}}, "Si_O_Si_bridges": 42, "oxygens_on_one_Si": 12, "O_O_bonds": 0}, "structure_from_the_learned_potentials": {"cell_angstrom": [10.5, 10.5, 29.0], "elements": "O Si O O O O O O O O O O O Si Si Si O O Si Si O O O O Si Si O Si Si O Si O Si O O O O Si O Si Si O O O Si O O O O O Si O O O O O O O Si O Si O Si O O Si Si Si Si O O O O Hf O O O Hf O O O Hf O O Hf O O Hf Hf O O Hf O O O O Hf O O O O Hf Hf O Hf O Hf Hf O Hf O O O Hf O O Hf O O Hf O O O Hf Hf O Hf O O O O Hf Hf O O Hf O O O O O Hf O O In O O O O O In O Ge In O In O In O Ge O O O In O", "tags": "100110001110111100110010000011100110110001111101011010011110000111001100121121222111221122211111122121222221211212221121221121112212211221112221111111111111111111111", "positions_angstrom": [[7.551, 10.45, 11.514], [8.002, 7.991, 6.152], [7.133, 3.147, 7.522], [6.433, 4.458, 10.282], [3.242, 5.77, 11.251], [8.863, 3.274, 5.615], [6.727, 7.056, 5.765], [1.797, 2.548, 8.602], [5.144, 6.685, 9.846], [5.149, 0.04, 12.779], [7.923, 6.489, 9.547], [3.029, 1.208, 6.688], [9.424, 8.959, 12.859], [6.09, 9.761, 11.777], [10.18, 4.623, 11.438], [2.507, 6.346, 14.757], [7.755, 9.486, 5.49], [6.931, 1.698, 5.266], [0.489, 4.147, 14.377], [0.635, 1.292, 14.016], [6.109, 5.636, 7.898], [7.339, 0.576, 7.626], [0.203, 3.81, 10.138], [2.779, 5.827, 8.503], [5.842, 5.8, 6.311], [6.678, 1.872, 8.393], [9.803, 2.257, 8.07], [6.895, 0.259, 6.067], [3.814, 9.496, 9.788], [3.646, 5.453, 13.962], [4.159, 5.066, 12.434], [10.271, 7.116, 8.283], [10.006, 3.238, 6.752], [9.624, 1.492, 13.558], [8.666, 3.948, 11.617], [5.298, 10.439, 6.07], [3.404, 6.652, 16.12], [7.226, 3.289, 11.08], [10.113, 4.796, 7.198], [2.876, 5.554, 6.904], [8.895, 7.682, 8.941], [7.178, 2.108, 9.924], [0.561, 4.196, 12.751], [5.682, 5.71, 12.472], [8.424, 9.07, 11.664], [1.129, 2.691, 14.74], [8.03, 8.326, 7.736], [1.331, 5.291, 15.14], [1.516, 6.285, 6.318], [5.278, 9.455, 10.439], [1.466, 0.254, 11.165], [4.183, 9.732, 8.235], [5.419, 8.001, 14.168], [0.881, 2.665, 6.103], [4.234, 6.1, 6.18], [9.031, 8.68, 10.2], [1.694, 1.105, 12.623], [2.99, 0.262, 10.484], [3.526, 6.536, 9.823], [3.01, 3.944, 6.71], [10.464, 6.344, 6.859], [6.355, 4.455, 5.495], [4.367, 0.51, 7.273], [10.27, 6.207, 11.343], [0.409, 1.137, 10.297], [6.455, 5.833, 9.438], [2.219, 2.569, 7.022], [7.271, 3.165, 5.91], [0.367, 2.43, 9.325], [3.032, 8.083, 9.888], [9.401, 7.14, 5.853], [5.075, 1.674, 8.176], [7.011, 6.972, 20.098], [8.967, 9.874, 23.306], [3.737, 7.002, 20.006], [0.306, 1.792, 20.103], [5.467, 8.411, 21.913], [7.589, 3.491, 17.789], [1.967, 0.634, 21.726], [1.968, 3.159, 21.915], [7.218, 0.668, 23.682], [8.993, 5.786, 19.563], [4.021, 3.488, 12.236], [6.53, 0.088, 15.359], [7.216, 7.292, 22.203], [3.716, 5.918, 23.674], [5.334, 6.679, 17.891], [4.928, 5.272, 16.239], [1.968, 9.876, 23.308], [3.718, 8.726, 23.734], [8.965, 0.628, 21.723], [5.631, 0.533, 19.615], [6.702, 2.75, 12.522], [10.248, 7.63, 16.271], [2.225, 1.522, 17.76], [7.156, 1.851, 20.125], [5.511, 1.718, 15.842], [3.718, 0.668, 23.678], [1.968, 8.409, 21.916], [7.456, 10.084, 19.156], [5.468, 5.885, 21.721], [1.823, 5.627, 19.697], [3.717, 2.043, 22.207], [8.967, 3.154, 21.918], [5.467, 4.628, 23.303], [7.214, 3.478, 23.733], [3.716, 7.294, 22.205], [8.641, 6.584, 15.88], [7.216, 8.726, 23.73], [3.654, 7.936, 18.06], [3.709, 1.484, 19.988], [0.219, 3.475, 23.733], [8.868, 2.058, 18.006], [5.468, 9.877, 23.306], [8.969, 8.405, 21.915], [0.215, 5.916, 23.683], [8.968, 0.881, 19.54], [5.626, 4.231, 17.956], [8.971, 5.878, 21.722], [1.744, 0.582, 19.47], [1.962, 5.882, 21.724], [3.718, 3.478, 23.732], [3.517, 4.49, 19.445], [0.28, 8.157, 18.143], [0.217, 7.289, 22.208], [8.264, 6.817, 13.926], [5.498, 5.525, 19.624], [1.868, 6.844, 18.118], [0.218, 8.725, 23.734], [7.217, 5.919, 23.674], [2.167, 9.41, 18.058], [1.967, 4.626, 23.306], [7.216, 2.041, 22.208], [0.27, 7.162, 20.09], [8.541, 5.147, 17.379], [0.218, 2.04, 22.207], [5.467, 3.16, 21.912], [7.398, 4.509, 19.652], [3.859, 1.147, 14.867], [0.144, 4.67, 19.388], [5.47, 0.634, 21.726], [8.967, 4.626, 23.306], [0.215, 0.666, 23.678], [5.418, 1.499, 17.809], [8.219, 2.935, 13.908], [4.325, 9.209, 16.43], [0.977, 0.061, 14.988], [6.454, 5.674, 15.142], [4.961, 9.236, 19.027], [10.442, 9.985, 19.048], [3.851, 1.593, 12.821], [8.89, 7.455, 18.395], [6.56, 6.79, 13.538], [0.511, 7.732, 12.511], [1.12, 9.257, 11.338], [3.738, 2.887, 18.182], [1.958, 7.574, 13.933], [2.591, 0.094, 16.173], [7.088, 2.939, 15.767], [5.847, 9.016, 15.505], [4.173, 3.436, 16.119], [9.438, 4.408, 14.823], [6.919, 8.271, 12.102], [6.926, 8.268, 18.464], [7.148, 8.104, 16.371]]}, "structure_after_r2SCAN": {"cell_angstrom": [10.5, 10.5, 29.0], "elements": "O Si O O O O O O O O O O O Si Si Si O O Si Si O O O O Si Si O Si Si O Si O Si O O O O Si O Si Si O O O Si O O O O O Si O O O O O O O Si O Si O Si O O Si Si Si Si O O O O Hf O O O Hf O O O Hf O O Hf O O Hf Hf O O Hf O O O O Hf O O O O Hf Hf O Hf O Hf Hf O Hf O O O Hf O O Hf O O Hf O O O Hf Hf O Hf O O O O Hf Hf O O Hf O O O O O Hf O O In O O O O O In O Ge In O In O In O Ge O O O In O", "tags": "100110001110111100110010000011100110110001111101011010011110000111001100121121222111221122211111122121222221211212221121221121112212211221112221111111111111111111111", "positions_angstrom": [[7.667, 10.523, 11.592], [8.002, 7.991, 6.152], [7.133, 3.147, 7.522], [6.501, 4.368, 10.125], [3.061, 5.58, 11.099], [8.863, 3.274, 5.615], [6.727, 7.056, 5.765], [1.797, 2.548, 8.602], [5.151, 6.605, 9.911], [5.346, 0.297, 12.971], [7.933, 6.479, 9.547], [3.029, 1.208, 6.688], [9.28, 8.698, 12.891], [6.171, 9.926, 11.858], [10.113, 4.356, 11.495], [2.271, 5.727, 14.628], [7.755, 9.486, 5.49], [6.931, 1.698, 5.266], [0.255, 3.594, 14.364], [0.253, 0.788, 13.951], [6.109, 5.636, 7.898], [7.339, 0.576, 7.626], [0.178, 3.579, 10.21], [2.779, 5.827, 8.503], [5.842, 5.8, 6.311], [6.678, 1.872, 8.393], [9.803, 2.257, 8.07], [6.895, 0.259, 6.067], [3.838, 9.511, 9.811], [3.306, 4.865, 13.696], [3.843, 4.615, 12.16], [10.271, 7.116, 8.283], [10.006, 3.238, 6.752], [9.271, 1.11, 13.504], [8.584, 3.768, 11.628], [5.298, 10.439, 6.07], [3.257, 5.816, 15.945], [7.168, 3.201, 11.01], [10.113, 4.796, 7.198], [2.876, 5.554, 6.904], [8.895, 7.682, 8.941], [7.198, 2.002, 9.901], [0.435, 3.756, 12.775], [5.384, 5.166, 12.221], [8.318, 8.994, 11.678], [0.792, 2.12, 14.772], [8.03, 8.326, 7.736], [1.135, 4.694, 15.129], [1.516, 6.285, 6.318], [5.22, 9.82, 10.561], [1.233, -0.035, 11.086], [4.183, 9.732, 8.235], [5.081, 7.245, 13.872], [0.881, 2.665, 6.103], [4.234, 6.1, 6.18], [8.978, 8.67, 10.208], [1.295, 0.774, 12.559], [2.85, 0.129, 10.612], [3.531, 6.484, 9.816], [3.01, 3.944, 6.71], [10.464, 6.344, 6.859], [6.355, 4.455, 5.495], [4.367, 0.51, 7.273], [10.268, 5.929, 11.465], [0.347, 0.873, 10.088], [6.478, 5.805, 9.424], [2.219, 2.569, 7.022], [7.271, 3.165, 5.91], [0.369, 2.29, 9.295], [3.148, 8.064, 9.951], [9.401, 7.14, 5.853], [5.075, 1.674, 8.176], [6.632, 5.951, 19.76], [8.517, 8.856, 22.924], [3.295, 5.986, 19.674], [-0.134, 0.803, 19.728], [5.017, 7.393, 21.53], [7.059, 2.347, 17.619], [1.517, -0.384, 21.344], [1.518, 2.141, 21.532], [6.768, -0.35, 23.299], [8.514, 4.752, 19.163], [3.64, 3.063, 11.842], [6.27, -0.895, 15.274], [6.766, 6.274, 21.82], [3.266, 4.901, 23.291], [4.985, 5.679, 17.655], [4.669, 4.316, 15.945], [1.518, 8.858, 22.925], [3.268, 7.709, 23.351], [8.515, -0.39, 21.34], [5.165, -0.394, 19.18], [6.475, 2.686, 12.366], [9.913, 6.785, 15.946], [1.803, 0.524, 17.374], [6.71, 0.936, 19.645], [5.206, 0.721, 15.261], [3.268, -0.35, 23.295], [1.518, 7.391, 21.533], [7.012, 9.091, 18.909], [5.018, 4.867, 21.338], [1.359, 4.593, 19.309], [3.267, 1.026, 21.824], [8.517, 2.136, 21.535], [5.017, 3.61, 22.92], [6.764, 2.46, 23.35], [3.266, 6.277, 21.822], [8.311, 5.692, 15.72], [6.766, 7.708, 23.347], [3.262, 6.948, 17.788], [3.274, 0.503, 19.607], [-0.232, 2.457, 23.35], [8.439, 0.99, 17.583], [5.018, 8.859, 22.924], [8.519, 7.388, 21.532], [-0.236, 4.898, 23.3], [8.564, -0.128, 19.146], [5.144, 3.214, 17.638], [8.521, 4.86, 21.339], [1.337, -0.369, 19.084], [1.512, 4.865, 21.341], [3.268, 2.46, 23.35], [3.019, 3.467, 18.985], [-0.102, 7.187, 17.83], [-0.233, 6.271, 21.825], [7.914, 6.244, 13.761], [5.04, 4.484, 19.295], [1.464, 5.856, 17.769], [-0.232, 7.707, 23.351], [6.767, 4.901, 23.291], [1.767, 8.414, 17.782], [1.517, 3.609, 22.923], [6.766, 1.023, 21.825], [-0.203, 6.148, 19.709], [7.972, 4.101, 17.17], [-0.232, 1.022, 21.824], [5.017, 2.143, 21.529], [6.9, 3.495, 19.403], [3.377, 0.213, 14.551], [-0.317, 3.65, 19.021], [5.02, -0.383, 21.343], [8.517, 3.608, 22.924], [-0.235, -0.352, 23.295], [5.038, 0.581, 17.344], [7.859, 2.511, 13.832], [3.923, 8.317, 16.176], [0.503, -0.57, 14.758], [6.205, 4.731, 14.822], [4.549, 8.271, 18.727], [10.011, 9.007, 18.668], [3.461, 1.23, 12.642], [8.479, 6.424, 17.941], [6.24, 5.973, 13.476], [0.368, 7.515, 12.585], [1.002, 8.943, 11.269], [3.294, 1.916, 17.62], [1.763, 7.13, 14.067], [2.18, -0.956, 15.79], [6.66, 2.089, 15.52], [5.469, 8.101, 15.324], [3.857, 2.557, 15.602], [9.194, 3.909, 14.764], [6.78, 8.389, 12.037], [6.51, 7.282, 18.212], [6.67, 7.098, 16.151]]}, "run_times": ["melt and quench of 2 cells with the learned potential PET-MAD, 64 runs (165 atoms): 2,403 to 6,592 s each on 4 vCPUs (AMD EPYC, Intel Xeon).", "r²SCAN relaxation, 128 runs (165 atoms): 144 to 1,420 s each on 16 vCPUs (AMD EPYC, Intel Xeon).", "HSE06 single point, 4 runs (165 atoms): 436 to 690 s each on 16 vCPUs (AMD EPYC, Intel Xeon)."]}